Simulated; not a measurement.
{"material": "amorphous Si₀.₈La₀.₂O₁.₉ on GaN", "family": "amorphous insulators on GaN and silicon carbide", "design": {"channel": "GaN", "host": "Si", "guest": "La", "share": 0.2, "nitrogen": 0}, "what": "one periodic stack of amorphous Si₀.₈La₀.₂O₁.₉ and GaN(0001), with two interfaces", "formula": "Ga120La8H18N120O85Si32", "method": "Quenched from the melt with the learned potential PET-MAD, and partly relaxed in r²SCAN with the channel's inner planes held. The barriers use this stack's line-up, HSE06 edges for the channel, and dielectric-dependent PBE0 edges for the vibrating glass. The channel is two mirrored halves, whose backs are capped with hydrogen and face each other across a gap.", "check_against_measurements": {"summary": "Barriers for holes were compared with 18 photoemission values from three groups, mostly of simple oxides on GaN. A change of insulator within one group's values was 0.63 eV off, against 1.03 eV for predicting no change, but among the metal oxides alone it was hardly better than predicting no change. Barriers for electrons failed the same check (1.6 eV off, no better than no change), and oxynitrides, the interface's own dipole and the other properties are unchecked.", "properties": {"barrier for holes": {"bar": "missed, with an error in a change of 0.63 eV, where 0.5 was allowed and predicting no change gives 1.03", "least_change_taken_as_resolved": "0.65 eV"}}, "failed": {"barrier for electrons": "an error in a change of 1.63 eV, against a bar of 0.50 and 1.60 for predicting no change"}}, "known_limit": "Against 12 measured cases on GaN and SiC, ten of this method's conduction edges were within about 0.8 eV, as often high as low. MgO's was about 3 eV too low, and that of an oxide of Al and Ti 1.5 eV too high. So a change in the barrier for electrons between insulators was no better than predicting none.", "caveats": ["By our own rule, a cell is partly crystallised if its cations' strongest Bragg peak is over half a perfect crystal's. Glassy ones have 0.15 to 0.4 of it, and some lie between.", "The hybrid's gaps of these glasses can miss those of real films by about 2 eV either way. Silica's is 9.9 eV against a measured 8.9 (Afanas'ev and Stesmans, 2000), and MgO's barriers on GaN are 2.3 eV for holes and 0.1 for electrons, against a measured 1.2 and 2.8 (Supardan and colleagues, 2019)."], "against_photoemission": "This very pair wasn't compared. In the check's SiO₂ on GaN, the barrier for holes is within 0.1 eV of the median of 2 series of measurements (whose values span 1.2 eV). This design may miss by another amount.", "quench_ps": 13.8, "partly_crystallised": false, "strongest_bragg_peak_of_the_cations": 0.195, "barriers_ev": {"electrons": 3.437, "holes": 1.576}, "r2scan_gap_at_one_k_point_ev": 0.715, "largest_force_left_ev_angstrom": 0.047, "structure_from_learned_potential": {"lattice_angstrom": [[9.567, 5.524, 0.0], [-9.567, 5.524, 0.0], [0.0, 0.0, 47.63]], "sites_fractional": [["Ga", 0.0121, 0.5231, 0.5894], ["Ga", 0.1525, 0.814, 0.589], ["Ga", 0.0056, 0.9945, 0.5873], ["Ga", 0.1733, 0.3398, 0.588], ["Ga", 0.3468, 0.6695, 0.588], ["Ga", 0.3317, 0.1616, 0.5898], ["Ga", 0.4991, 0.4938, 0.5855], ["Ga", 0.6698, 0.8284, 0.5864], ["Ga", 0.5024, 0.9932, 0.5891], ["Ga", 0.6693, 0.3288, 0.5819], ["Ga", 0.8359, 0.6616, 0.589], ["Ga", 0.8513, 0.1717, 0.5935], ["N", 0.1828, 0.6685, 0.5734], ["N", 0.3286, 0.9913, 0.5781], ["N", 0.169, 0.1682, 0.5756], ["N", 0.3377, 0.5, 0.574], ["N", 0.5087, 0.8352, 0.5733], ["N", 0.4991, 0.3239, 0.5753], ["N", 0.6689, 0.6593, 0.5734], ["N", 0.8399, 0.0027, 0.5772], ["N", 0.6756, 0.1638, 0.5779], ["N", 0.8342, 0.496, 0.575], ["N", 0.9957, 0.8264, 0.5734], ["N", 0.0042, 0.3442, 0.5776], ["Ga", 0.169, 0.667, 0.5337], ["Ga", 0.332, 0.998, 0.5357], ["Ga", 0.1669, 0.167, 0.5345], ["Ga", 0.3332, 0.5007, 0.5337], ["Ga", 0.5003, 0.8328, 0.5336], ["Ga", 0.4983, 0.3319, 0.5334], ["Ga", 0.6676, 0.6662, 0.5336], ["Ga", 0.8343, 0.0009, 0.5351], ["Ga", 0.6683, 0.1638, 0.5347], ["Ga", 0.8353, 0.5017, 0.5336], ["Ga", 0.9993, 0.8323, 0.5336], ["Ga", 0.0001, 0.3351, 0.5356], ["N", 0.0, 0.5, 0.5211], ["N", 0.1667, 0.8333, 0.5211], ["N", 0.0, 0.0, 0.5211], ["N", 0.1667, 0.3333, 0.5211], ["N", 0.3333, 0.6667, 0.5211], ["N", 0.3333, 0.1667, 0.5211], ["N", 0.5, 0.5, 0.5211], ["N", 0.6667, 0.8333, 0.5211], ["N", 0.5, 0.0, 0.5211], ["N", 0.6667, 0.3333, 0.5211], ["N", 0.8333, 0.6667, 0.5211], ["N", 0.8333, 0.1667, 0.5211], ["Ga", 0.0, 0.5, 0.48], ["Ga", 0.1667, 0.8333, 0.48], ["Ga", 0.0, 0.0, 0.48], ["Ga", 0.1667, 0.3333, 0.48], ["Ga", 0.3333, 0.6667, 0.48], ["Ga", 0.3333, 0.1667, 0.48], ["Ga", 0.5, 0.5, 0.48], ["Ga", 0.6667, 0.8333, 0.48], ["Ga", 0.5, 0.0, 0.48], ["Ga", 0.6667, 0.3333, 0.48], ["Ga", 0.8333, 0.6667, 0.48], ["Ga", 0.8333, 0.1667, 0.48], ["N", 0.1667, 0.6667, 0.4666], ["N", 0.3333, 1.0, 0.4666], ["N", 0.1667, 0.1667, 0.4666], ["N", 0.3333, 0.5, 0.4666], ["N", 0.5, 0.8333, 0.4666], ["N", 0.5, 0.3333, 0.4666], ["N", 0.6667, 0.6667, 0.4666], ["N", 0.8333, 1.0, 0.4666], ["N", 0.6667, 0.1667, 0.4666], ["N", 0.8333, 0.5, 0.4666], ["N", 0.0, 0.8333, 0.4666], ["N", 1.0, 0.3333, 0.4666], ["Ga", 0.1667, 0.6667, 0.4255], ["Ga", 0.3333, 1.0, 0.4255], ["Ga", 0.1667, 0.1667, 0.4255], ["Ga", 0.3333, 0.5, 0.4255], ["Ga", 0.5, 0.8333, 0.4255], ["Ga", 0.5, 0.3333, 0.4255], ["Ga", 0.6667, 0.6667, 0.4255], ["Ga", 0.8333, 1.0, 0.4255], ["Ga", 0.6667, 0.1667, 0.4255], ["Ga", 0.8333, 0.5, 0.4255], ["Ga", 0.0, 0.8333, 0.4255], ["Ga", 1.0, 0.3333, 0.4255], ["N", 0.0, 0.5, 0.412], ["N", 0.1667, 0.8333, 0.412], ["N", 0.0, 0.0, 0.412], ["N", 0.1667, 0.3333, 0.412], ["N", 0.3333, 0.6667, 0.412], ["N", 0.3333, 0.1667, 0.412], ["N", 0.5, 0.5, 0.412], ["N", 0.6667, 0.8333, 0.412], ["N", 0.5, 0.0, 0.412], ["N", 0.6667, 0.3333, 0.412], ["N", 0.8333, 0.6667, 0.412], ["N", 0.8333, 0.1667, 0.412], ["Ga", 0.0, 0.5, 0.371], ["Ga", 0.1667, 0.8333, 0.371], ["Ga", 0.0, 0.0, 0.371], ["Ga", 0.1667, 0.3333, 0.371], ["Ga", 0.3333, 0.6667, 0.371], ["Ga", 0.3333, 0.1667, 0.371], ["Ga", 0.5, 0.5, 0.371], ["Ga", 0.6667, 0.8333, 0.371], ["Ga", 0.5, 0.0, 0.371], ["Ga", 0.6667, 0.3333, 0.371], ["Ga", 0.8333, 0.6667, 0.371], ["Ga", 0.8333, 0.1667, 0.371], ["N", 0.1667, 0.6667, 0.3575], ["N", 0.3333, 1.0, 0.3575], ["N", 0.1667, 0.1667, 0.3575], ["N", 0.3333, 0.5, 0.3575], ["N", 0.5, 0.8333, 0.3575], ["N", 0.5, 0.3333, 0.3575], ["N", 0.6667, 0.6667, 0.3575], ["N", 0.8333, 1.0, 0.3575], ["N", 0.6667, 0.1667, 0.3575], ["N", 0.8333, 0.5, 0.3575], ["N", 0.0, 0.8333, 0.3575], ["N", 1.0, 0.3333, 0.3575], ["H", 0.3333, 1.0, 0.3361], ["H", 0.1667, 0.1667, 0.3361], ["H", 0.3333, 0.5, 0.3361], ["H", 0.5, 0.8333, 0.3361], ["H", 0.6667, 0.6667, 0.3361], ["H", 0.6667, 0.1667, 0.3361], ["H", 0.8333, 0.5, 0.3361], ["H", 0.0, 0.8333, 0.3361], ["H", 1.0, 0.3333, 0.3361], ["Ga", 0.0081, 0.5076, 0.0018], ["Ga", 0.1653, 0.8383, 0.0006], ["Ga", 0.0011, 0.0038, 0.0001], ["Ga", 0.1696, 0.3387, 0.998], ["Ga", 0.3412, 0.6704, 0.0006], ["Ga", 0.3394, 0.1759, 0.9982], ["Ga", 0.5019, 0.5033, 0.0025], ["Ga", 0.6659, 0.8346, 0.0017], ["Ga", 0.4952, 0.9964, 0.9992], ["Ga", 0.6708, 0.338, 0.0011], ["Ga", 0.8355, 0.6735, 0.9985], ["Ga", 0.8358, 0.1682, 0.9989], ["N", 0.1748, 0.6748, 0.014], ["N", 0.3325, 0.0067, 0.0126], ["N", 0.1705, 0.1719, 0.0121], ["N", 0.3346, 0.5008, 0.0138], ["N", 0.5032, 0.8382, 0.0151], ["N", 0.5041, 0.3374, 0.0144], ["N", 0.6688, 0.668, 0.0146], ["N", 0.834, 0.0031, 0.0135], ["N", 0.6668, 0.1668, 0.0117], ["N", 0.8379, 0.5069, 0.0129], ["N", 0.9978, 0.8372, 0.0139], ["N", 0.0013, 0.3356, 0.0129], ["Ga", 0.1685, 0.6683, 0.0547], ["Ga", 0.3333, 0.0013, 0.0539], ["Ga", 0.1678, 0.1678, 0.0536], ["Ga", 0.333, 0.4998, 0.0546], ["Ga", 0.5003, 0.834, 0.055], ["Ga", 0.5001, 0.3333, 0.0549], ["Ga", 0.6676, 0.6669, 0.055], ["Ga", 0.8336, 0.0005, 0.0544], ["Ga", 0.6667, 0.1659, 0.0537], ["Ga", 0.834, 0.5017, 0.0543], ["Ga", 0.9992, 0.8336, 0.0545], ["Ga", 0.0004, 0.3331, 0.0541], ["N", 0.0, 0.5, 0.068], ["N", 0.1667, 0.8333, 0.068], ["N", 0.0, 0.0, 0.068], ["N", 0.1667, 0.3333, 0.068], ["N", 0.3333, 0.6667, 0.068], ["N", 0.3333, 0.1667, 0.068], ["N", 0.5, 0.5, 0.068], ["N", 0.6667, 0.8333, 0.068], ["N", 0.5, 0.0, 0.068], ["N", 0.6667, 0.3333, 0.068], ["N", 0.8333, 0.6667, 0.068], ["N", 0.8333, 0.1667, 0.068], ["Ga", 0.0, 0.5, 0.1091], ["Ga", 0.1667, 0.8333, 0.1091], ["Ga", 0.0, 0.0, 0.1091], ["Ga", 0.1667, 0.3333, 0.1091], ["Ga", 0.3333, 0.6667, 0.1091], ["Ga", 0.3333, 0.1667, 0.1091], ["Ga", 0.5, 0.5, 0.1091], ["Ga", 0.6667, 0.8333, 0.1091], ["Ga", 0.5, 0.0, 0.1091], ["Ga", 0.6667, 0.3333, 0.1091], ["Ga", 0.8333, 0.6667, 0.1091], ["Ga", 0.8333, 0.1667, 0.1091], ["N", 0.1667, 0.6667, 0.1225], ["N", 0.3333, 1.0, 0.1225], ["N", 0.1667, 0.1667, 0.1225], ["N", 0.3333, 0.5, 0.1225], ["N", 0.5, 0.8333, 0.1225], ["N", 0.5, 0.3333, 0.1225], ["N", 0.6667, 0.6667, 0.1225], ["N", 0.8333, 1.0, 0.1225], ["N", 0.6667, 0.1667, 0.1225], ["N", 0.8333, 0.5, 0.1225], ["N", 0.0, 0.8333, 0.1225], ["N", 1.0, 0.3333, 0.1225], ["Ga", 0.1667, 0.6667, 0.1636], ["Ga", 0.3333, 1.0, 0.1636], ["Ga", 0.1667, 0.1667, 0.1636], ["Ga", 0.3333, 0.5, 0.1636], ["Ga", 0.5, 0.8333, 0.1636], ["Ga", 0.5, 0.3333, 0.1636], ["Ga", 0.6667, 0.6667, 0.1636], ["Ga", 0.8333, 1.0, 0.1636], ["Ga", 0.6667, 0.1667, 0.1636], ["Ga", 0.8333, 0.5, 0.1636], ["Ga", 0.0, 0.8333, 0.1636], ["Ga", 1.0, 0.3333, 0.1636], ["N", 0.0, 0.5, 0.177], ["N", 0.1667, 0.8333, 0.177], ["N", 0.0, 0.0, 0.177], ["N", 0.1667, 0.3333, 0.177], ["N", 0.3333, 0.6667, 0.177], ["N", 0.3333, 0.1667, 0.177], ["N", 0.5, 0.5, 0.177], ["N", 0.6667, 0.8333, 0.177], ["N", 0.5, 0.0, 0.177], ["N", 0.6667, 0.3333, 0.177], ["N", 0.8333, 0.6667, 0.177], ["N", 0.8333, 0.1667, 0.177], ["Ga", 0.0, 0.5, 0.2181], ["Ga", 0.1667, 0.8333, 0.2181], ["Ga", 0.0, 0.0, 0.2181], ["Ga", 0.1667, 0.3333, 0.2181], ["Ga", 0.3333, 0.6667, 0.2181], ["Ga", 0.3333, 0.1667, 0.2181], ["Ga", 0.5, 0.5, 0.2181], ["Ga", 0.6667, 0.8333, 0.2181], ["Ga", 0.5, 0.0, 0.2181], ["Ga", 0.6667, 0.3333, 0.2181], ["Ga", 0.8333, 0.6667, 0.2181], ["Ga", 0.8333, 0.1667, 0.2181], ["N", 0.1667, 0.6667, 0.2315], ["N", 0.3333, 1.0, 0.2315], ["N", 0.1667, 0.1667, 0.2315], ["N", 0.3333, 0.5, 0.2315], ["N", 0.5, 0.8333, 0.2315], ["N", 0.5, 0.3333, 0.2315], ["N", 0.6667, 0.6667, 0.2315], ["N", 0.8333, 1.0, 0.2315], ["N", 0.6667, 0.1667, 0.2315], ["N", 0.8333, 0.5, 0.2315], ["N", 0.0, 0.8333, 0.2315], ["N", 1.0, 0.3333, 0.2315], ["H", 0.3333, 1.0, 0.253], ["H", 0.1667, 0.1667, 0.253], ["H", 0.3333, 0.5, 0.253], ["H", 0.5, 0.8333, 0.253], ["H", 0.6667, 0.6667, 0.253], ["H", 0.6667, 0.1667, 0.253], ["H", 0.8333, 0.5, 0.253], ["H", 0.0, 0.8333, 0.253], ["H", 1.0, 0.3333, 0.253], ["O", 0.386, 0.6909, 0.6253], ["Si", 0.6322, 0.6326, 0.6348], ["O", 0.754, 0.2156, 0.8913], ["O", 0.3735, 0.8424, 0.7668], ["O", 0.9938, 0.0161, 0.9615], ["O", 0.8069, 0.6867, 0.9594], ["La", 0.8939, 0.1133, 0.7606], ["O", 0.044, 0.1934, 0.9205], ["O", 0.0044, 0.5212, 0.858], ["O", 0.1859, 0.3666, 0.9605], ["La", 0.884, 0.0835, 0.874], ["Si", 0.1262, 0.0226, 0.837], ["O", 0.8552, 0.1682, 0.9595], ["O", 0.2692, 0.4298, 0.8243], ["O", 0.2647, 0.3988, 0.7196], ["Si", 0.4064, 0.0018, 0.7717], ["Si", 0.1562, 0.0102, 0.7524], ["O", 0.9207, 0.1882, 0.6308], ["La", 0.2171, 0.4855, 0.8684], ["O", 0.2347, 0.9663, 0.8452], ["Si", 0.9219, 0.6015, 0.8634], ["O", 0.2587, 0.9973, 0.7753], ["O", 0.7103, 0.1918, 0.8366], ["O", 0.5939, 0.6218, 0.6688], ["O", 0.7867, 0.2238, 0.7852], ["O", 0.0318, 0.67, 0.6153], ["O", 0.1886, 0.9564, 0.666], ["O", 0.9764, 0.2578, 0.7236], ["O", 0.1359, 0.5357, 0.713], ["O", 0.4688, 0.729, 0.8021], ["Si", 0.6599, 0.6767, 0.9501], ["O", 0.5003, 0.7292, 0.873], ["O", 0.5264, 0.9764, 0.626], ["O", 0.9741, 0.6018, 0.7413], ["O", 0.1072, 0.36, 0.6749], ["O", 0.9957, 0.8963, 0.8186], ["O", 0.4477, 0.9513, 0.9626], ["Si", 0.1092, 0.3799, 0.7093], ["O", 0.8494, 0.6172, 0.8346], ["Si", 0.9213, 0.0857, 0.9425], ["Si", 0.6368, 0.1721, 0.8679], ["O", 0.5686, 0.8472, 0.6678], ["O", 0.879, 0.6848, 0.7842], ["O", 0.6788, 0.8115, 0.7654], ["La", 0.9878, 0.8648, 0.9177], ["O", 0.075, 0.4334, 0.9143], ["Si", 0.4584, 0.8471, 0.8835], ["O", 0.7176, 0.7463, 0.8146], ["O", 0.6995, 0.978, 0.8061], ["O", 0.3085, 0.5828, 0.76], ["Si", 0.6678, 0.7921, 0.6806], ["Si", 0.6262, 0.6927, 0.8829], ["O", 0.1942, 0.3577, 0.6261], ["Si", 0.0675, 0.2602, 0.6473], ["Si", 0.1615, 0.3606, 0.9274], ["Si", 0.8637, 0.7423, 0.8149], ["O", 0.6521, 0.8035, 0.964], ["O", 0.8307, 0.9698, 0.9194], ["Si", 0.0928, 0.6783, 0.9456], ["O", 0.2417, 0.736, 0.9307], ["La", 0.9499, 0.7361, 0.6607], ["O", 0.314, 0.349, 0.7742], ["O", 0.7858, 0.5058, 0.884], ["Si", 0.4569, 0.8327, 0.644], ["Si", 0.6493, 0.6999, 0.74], ["O", 0.3842, 0.2318, 0.9607], ["Si", 0.3251, 0.6949, 0.7845], ["Si", 0.6715, 0.1146, 0.8063], ["Si", 0.2107, 0.3008, 0.8031], ["Si", 0.3971, 0.8097, 0.945], ["Si", 0.0473, 0.6135, 0.711], ["O", 0.2898, 0.4118, 0.906], ["O", 0.1611, 0.779, 0.7031], ["O", 0.4984, 0.4867, 0.6246], ["O", 0.5394, 0.5101, 0.9612], ["O", 0.2969, 0.7903, 0.8728], ["O", 0.5632, 0.3751, 0.9162], ["O", 0.5112, 0.5475, 0.7422], ["O", 0.8264, 0.8487, 0.6725], ["O", 0.0609, 0.2761, 0.7906], ["O", 0.1999, 0.1595, 0.8167], ["La", 0.9881, 0.4132, 0.8144], ["O", 0.9354, 0.5623, 0.6862], ["O", 0.3245, 0.1691, 0.6293], ["O", 0.4154, 0.0216, 0.6957], ["O", 0.2126, 0.9507, 0.9025], ["O", 0.1236, 0.1555, 0.6605], ["O", 0.5685, 0.5291, 0.8711], ["O", 0.0752, 0.086, 0.7616], ["O", 0.9752, 0.6396, 0.9219], ["O", 0.6379, 0.7853, 0.7137], ["O", 0.5113, 0.063, 0.7982], ["O", 0.774, 0.8113, 0.8721], ["Si", 0.9177, 0.7041, 0.7517], ["O", 0.1865, 0.6345, 0.8022], ["Si", 0.2785, 0.8942, 0.6828], ["O", 0.4716, 0.2807, 0.6999], ["Si", 0.4154, 0.137, 0.7175], ["O", 0.2527, 0.086, 0.7247], ["O", 0.492, 0.8586, 0.9164], ["O", 0.1057, 0.809, 0.9637], ["O", 0.0273, 0.5326, 0.9637], ["O", 0.6375, 0.6704, 0.9167], ["Si", 0.3462, 0.4659, 0.7509], ["La", 0.8581, 0.3886, 0.9261], ["La", 0.3818, 0.3783, 0.6729], ["O", 0.6631, 0.7808, 0.623], ["O", 0.0326, 0.761, 0.872], ["O", 0.0569, 0.9572, 0.6225], ["O", 0.0607, 0.044, 0.8651], ["O", 0.0357, 0.8566, 0.7422], ["O", 0.5426, 0.0006, 0.8686], ["O", 0.0141, 0.2877, 0.8507], ["Si", 0.1765, 0.0618, 0.6439], ["O", 0.4862, 0.1124, 0.7455], ["O", 0.3811, 0.6805, 0.9635], ["Si", 0.6347, 0.811, 0.7988], ["O", 0.5665, 0.2728, 0.8675], ["Si", 0.2047, 0.8732, 0.874], ["Si", 0.5284, 0.3574, 0.9495], ["Si", 0.6127, 0.4208, 0.884], ["O", 0.7772, 0.6717, 0.7345], ["O", 0.6644, 0.3522, 0.962], ["O", 0.3179, 0.8158, 0.6598], ["O", 0.769, 0.6186, 0.6268]]}, "structure_after_r2scan": {"lattice_angstrom": [[9.567, 5.524, 0.0], [-9.567, 5.524, 0.0], [0.0, 0.0, 47.63]], "sites_fractional": [["Ga", 0.0085, 0.5203, 0.59], ["Ga", 0.1489, 0.8111, 0.5893], ["Ga", 0.002, 0.9922, 0.5875], ["Ga", 0.1705, 0.3372, 0.5883], ["Ga", 0.3428, 0.6671, 0.5887], ["Ga", 0.3274, 0.158, 0.5905], ["Ga", 0.4963, 0.4914, 0.5857], ["Ga", 0.6674, 0.8261, 0.5868], ["Ga", 0.4971, 0.9898, 0.59], ["Ga", 0.6664, 0.3266, 0.5827], ["Ga", 0.8354, 0.6595, 0.5902], ["Ga", 0.8482, 0.1691, 0.5935], ["N", 0.1789, 0.6659, 0.5737], ["N", 0.3253, 0.9893, 0.578], ["N", 0.1663, 0.1657, 0.5756], ["N", 0.3348, 0.4984, 0.5742], ["N", 0.5057, 0.8331, 0.574], ["N", 0.4958, 0.3209, 0.5756], ["N", 0.6674, 0.6574, 0.5738], ["N", 0.8368, 0.0003, 0.5771], ["N", 0.6717, 0.1605, 0.5785], ["N", 0.831, 0.4936, 0.5752], ["N", 0.9934, 0.8249, 0.5735], ["N", 0.0017, 0.3419, 0.5777], ["Ga", 0.1687, 0.6669, 0.5339], ["Ga", 0.3313, 0.9976, 0.5358], ["Ga", 0.1667, 0.1668, 0.5347], ["Ga", 0.3328, 0.5007, 0.5339], ["Ga", 0.5, 0.8326, 0.5341], ["Ga", 0.4978, 0.3315, 0.5337], ["Ga", 0.6677, 0.6661, 0.5339], ["Ga", 0.8339, 0.0004, 0.5352], ["Ga", 0.6677, 0.1633, 0.535], ["Ga", 0.8349, 0.5017, 0.5339], ["Ga", 0.999, 0.832, 0.5337], ["Ga", 1.0, 0.3352, 0.5358], ["N", 0.0, 0.5, 0.5211], ["N", 0.1667, 0.8333, 0.5211], ["N", 0.0, 0.0, 0.5211], ["N", 0.1667, 0.3333, 0.5211], ["N", 0.3333, 0.6667, 0.5211], ["N", 0.3333, 0.1667, 0.5211], ["N", 0.5, 0.5, 0.5211], ["N", 0.6667, 0.8333, 0.5211], ["N", 0.5, 0.0, 0.5211], ["N", 0.6667, 0.3333, 0.5211], ["N", 0.8333, 0.6667, 0.5211], ["N", 0.8333, 0.1667, 0.5211], ["Ga", 0.0, 0.5, 0.48], ["Ga", 0.1667, 0.8333, 0.48], ["Ga", 0.0, 0.0, 0.48], ["Ga", 0.1667, 0.3333, 0.48], ["Ga", 0.3333, 0.6667, 0.48], ["Ga", 0.3333, 0.1667, 0.48], ["Ga", 0.5, 0.5, 0.48], ["Ga", 0.6667, 0.8333, 0.48], ["Ga", 0.5, 0.0, 0.48], ["Ga", 0.6667, 0.3333, 0.48], ["Ga", 0.8333, 0.6667, 0.48], ["Ga", 0.8333, 0.1667, 0.48], ["N", 0.1667, 0.6667, 0.4666], ["N", 0.3333, 1.0, 0.4666], ["N", 0.1667, 0.1667, 0.4666], ["N", 0.3333, 0.5, 0.4666], ["N", 0.5, 0.8333, 0.4666], ["N", 0.5, 0.3333, 0.4666], ["N", 0.6667, 0.6667, 0.4666], ["N", 0.8333, 1.0, 0.4666], ["N", 0.6667, 0.1667, 0.4666], ["N", 0.8333, 0.5, 0.4666], ["N", 0.0, 0.8333, 0.4666], ["N", 1.0, 0.3333, 0.4666], ["Ga", 0.1667, 0.6667, 0.4255], ["Ga", 0.3333, 1.0, 0.4255], ["Ga", 0.1667, 0.1667, 0.4255], ["Ga", 0.3333, 0.5, 0.4255], ["Ga", 0.5, 0.8333, 0.4255], ["Ga", 0.5, 0.3333, 0.4255], ["Ga", 0.6667, 0.6667, 0.4255], ["Ga", 0.8333, 1.0, 0.4255], ["Ga", 0.6667, 0.1667, 0.4255], ["Ga", 0.8333, 0.5, 0.4255], ["Ga", 0.0, 0.8333, 0.4255], ["Ga", 1.0, 0.3333, 0.4255], ["N", 0.0, 0.5, 0.412], ["N", 0.1667, 0.8333, 0.412], ["N", 0.0, 0.0, 0.412], ["N", 0.1667, 0.3333, 0.412], ["N", 0.3333, 0.6667, 0.412], ["N", 0.3333, 0.1667, 0.412], ["N", 0.5, 0.5, 0.412], ["N", 0.6667, 0.8333, 0.412], ["N", 0.5, 0.0, 0.412], ["N", 0.6667, 0.3333, 0.412], ["N", 0.8333, 0.6667, 0.412], ["N", 0.8333, 0.1667, 0.412], ["Ga", 0.0, 0.5, 0.371], ["Ga", 0.1667, 0.8333, 0.371], ["Ga", 0.0, 0.0, 0.371], ["Ga", 0.1667, 0.3333, 0.371], ["Ga", 0.3333, 0.6667, 0.371], ["Ga", 0.3333, 0.1667, 0.371], ["Ga", 0.5, 0.5, 0.371], ["Ga", 0.6667, 0.8333, 0.371], ["Ga", 0.5, 0.0, 0.371], ["Ga", 0.6667, 0.3333, 0.371], ["Ga", 0.8333, 0.6667, 0.371], ["Ga", 0.8333, 0.1667, 0.371], ["N", 0.1667, 0.6667, 0.3575], ["N", 0.3333, 1.0, 0.3575], ["N", 0.1667, 0.1667, 0.3575], ["N", 0.3333, 0.5, 0.3575], ["N", 0.5, 0.8333, 0.3575], ["N", 0.5, 0.3333, 0.3575], ["N", 0.6667, 0.6667, 0.3575], ["N", 0.8333, 1.0, 0.3575], ["N", 0.6667, 0.1667, 0.3575], ["N", 0.8333, 0.5, 0.3575], ["N", 0.0, 0.8333, 0.3575], ["N", 1.0, 0.3333, 0.3575], ["H", 0.3333, 1.0, 0.3361], ["H", 0.1667, 0.1667, 0.3361], ["H", 0.3333, 0.5, 0.3361], ["H", 0.5, 0.8333, 0.3361], ["H", 0.6667, 0.6667, 0.3361], ["H", 0.6667, 0.1667, 0.3361], ["H", 0.8333, 0.5, 0.3361], ["H", 0.0, 0.8333, 0.3361], ["H", 1.0, 0.3333, 0.3361], ["Ga", 0.0051, 0.5076, 0.0017], ["Ga", 0.163, 0.8384, 0.0005], ["Ga", 0.998, 0.0035, 0.0002], ["Ga", 0.1673, 0.3393, 0.9982], ["Ga", 0.3391, 0.6707, 0.0006], ["Ga", 0.336, 0.1754, 0.9988], ["Ga", 0.5001, 0.5035, 0.0029], ["Ga", 0.664, 0.8348, 0.002], ["Ga", 0.4921, 0.9958, 0.9994], ["Ga", 0.6677, 0.3379, 0.0012], ["Ga", 0.8326, 0.6735, 0.9984], ["Ga", 0.8335, 0.1686, 0.9992], ["N", 0.1725, 0.6747, 0.0139], ["N", 0.33, 0.0065, 0.0129], ["N", 0.1674, 0.1719, 0.0122], ["N", 0.333, 0.5013, 0.0139], ["N", 0.5012, 0.8382, 0.0152], ["N", 0.5016, 0.3374, 0.0147], ["N", 0.6669, 0.6682, 0.0148], ["N", 0.8318, 0.0036, 0.0138], ["N", 0.6641, 0.1667, 0.0118], ["N", 0.8349, 0.5067, 0.013], ["N", 0.9955, 0.8371, 0.014], ["N", 0.9993, 0.3364, 0.0131], ["Ga", 0.1682, 0.6684, 0.0545], ["Ga", 0.3328, 0.0011, 0.0539], ["Ga", 0.1672, 0.1677, 0.0536], ["Ga", 0.3327, 0.4999, 0.0546], ["Ga", 0.5001, 0.8341, 0.055], ["Ga", 0.4998, 0.3333, 0.055], ["Ga", 0.6675, 0.667, 0.055], ["Ga", 0.8333, 0.0006, 0.0544], ["Ga", 0.6662, 0.1658, 0.0537], ["Ga", 0.8335, 0.5017, 0.0541], ["Ga", 0.9988, 0.8335, 0.0544], ["Ga", 0.0002, 0.3333, 0.054], ["N", 0.0, 0.5, 0.068], ["N", 0.1667, 0.8333, 0.068], ["N", 0.0, 0.0, 0.068], ["N", 0.1667, 0.3333, 0.068], ["N", 0.3333, 0.6667, 0.068], ["N", 0.3333, 0.1667, 0.068], ["N", 0.5, 0.5, 0.068], ["N", 0.6667, 0.8333, 0.068], ["N", 0.5, 0.0, 0.068], ["N", 0.6667, 0.3333, 0.068], ["N", 0.8333, 0.6667, 0.068], ["N", 0.8333, 0.1667, 0.068], ["Ga", 0.0, 0.5, 0.1091], ["Ga", 0.1667, 0.8333, 0.1091], ["Ga", 0.0, 0.0, 0.1091], ["Ga", 0.1667, 0.3333, 0.1091], ["Ga", 0.3333, 0.6667, 0.1091], ["Ga", 0.3333, 0.1667, 0.1091], ["Ga", 0.5, 0.5, 0.1091], ["Ga", 0.6667, 0.8333, 0.1091], ["Ga", 0.5, 0.0, 0.1091], ["Ga", 0.6667, 0.3333, 0.1091], ["Ga", 0.8333, 0.6667, 0.1091], ["Ga", 0.8333, 0.1667, 0.1091], ["N", 0.1667, 0.6667, 0.1225], ["N", 0.3333, 1.0, 0.1225], ["N", 0.1667, 0.1667, 0.1225], ["N", 0.3333, 0.5, 0.1225], ["N", 0.5, 0.8333, 0.1225], ["N", 0.5, 0.3333, 0.1225], ["N", 0.6667, 0.6667, 0.1225], ["N", 0.8333, 1.0, 0.1225], ["N", 0.6667, 0.1667, 0.1225], ["N", 0.8333, 0.5, 0.1225], ["N", 0.0, 0.8333, 0.1225], ["N", 1.0, 0.3333, 0.1225], ["Ga", 0.1667, 0.6667, 0.1636], ["Ga", 0.3333, 1.0, 0.1636], ["Ga", 0.1667, 0.1667, 0.1636], ["Ga", 0.3333, 0.5, 0.1636], ["Ga", 0.5, 0.8333, 0.1636], ["Ga", 0.5, 0.3333, 0.1636], ["Ga", 0.6667, 0.6667, 0.1636], ["Ga", 0.8333, 1.0, 0.1636], ["Ga", 0.6667, 0.1667, 0.1636], ["Ga", 0.8333, 0.5, 0.1636], ["Ga", 0.0, 0.8333, 0.1636], ["Ga", 1.0, 0.3333, 0.1636], ["N", 0.0, 0.5, 0.177], ["N", 0.1667, 0.8333, 0.177], ["N", 0.0, 0.0, 0.177], ["N", 0.1667, 0.3333, 0.177], ["N", 0.3333, 0.6667, 0.177], ["N", 0.3333, 0.1667, 0.177], ["N", 0.5, 0.5, 0.177], ["N", 0.6667, 0.8333, 0.177], ["N", 0.5, 0.0, 0.177], ["N", 0.6667, 0.3333, 0.177], ["N", 0.8333, 0.6667, 0.177], ["N", 0.8333, 0.1667, 0.177], ["Ga", 0.0, 0.5, 0.2181], ["Ga", 0.1667, 0.8333, 0.2181], ["Ga", 0.0, 0.0, 0.2181], ["Ga", 0.1667, 0.3333, 0.2181], ["Ga", 0.3333, 0.6667, 0.2181], ["Ga", 0.3333, 0.1667, 0.2181], ["Ga", 0.5, 0.5, 0.2181], ["Ga", 0.6667, 0.8333, 0.2181], ["Ga", 0.5, 0.0, 0.2181], ["Ga", 0.6667, 0.3333, 0.2181], ["Ga", 0.8333, 0.6667, 0.2181], ["Ga", 0.8333, 0.1667, 0.2181], ["N", 0.1667, 0.6667, 0.2315], ["N", 0.3333, 1.0, 0.2315], ["N", 0.1667, 0.1667, 0.2315], ["N", 0.3333, 0.5, 0.2315], ["N", 0.5, 0.8333, 0.2315], ["N", 0.5, 0.3333, 0.2315], ["N", 0.6667, 0.6667, 0.2315], ["N", 0.8333, 1.0, 0.2315], ["N", 0.6667, 0.1667, 0.2315], ["N", 0.8333, 0.5, 0.2315], ["N", 0.0, 0.8333, 0.2315], ["N", 1.0, 0.3333, 0.2315], ["H", 0.3333, 1.0, 0.253], ["H", 0.1667, 0.1667, 0.253], ["H", 0.3333, 0.5, 0.253], ["H", 0.5, 0.8333, 0.253], ["H", 0.6667, 0.6667, 0.253], ["H", 0.6667, 0.1667, 0.253], ["H", 0.8333, 0.5, 0.253], ["H", 0.0, 0.8333, 0.253], ["H", 1.0, 0.3333, 0.253], ["O", 0.368, 0.6849, 0.6264], ["Si", 0.6194, 0.6285, 0.6349], ["O", 0.7373, 0.2109, 0.892], ["O", 0.3496, 0.8397, 0.7685], ["O", 0.9821, 0.0126, 0.962], ["O", 0.7993, 0.6836, 0.9597], ["La", 0.8635, 0.1021, 0.7605], ["O", 0.0402, 0.1911, 0.9214], ["O", 0.9842, 0.5151, 0.8584], ["O", 0.1799, 0.3692, 0.961], ["La", 0.8645, 0.0757, 0.8737], ["Si", 0.1058, 0.0163, 0.8384], ["O", 0.8491, 0.1685, 0.9601], ["O", 0.2406, 0.4259, 0.8232], ["O", 0.2501, 0.4007, 0.72], ["Si", 0.3796, 0.997, 0.7749], ["Si", 0.1243, 0.9913, 0.7568], ["O", 0.9119, 0.1844, 0.6311], ["La", 0.1999, 0.4814, 0.8691], ["O", 0.2171, 0.9608, 0.8447], ["Si", 0.9045, 0.5983, 0.8638], ["O", 0.2332, 0.9931, 0.7801], ["O", 0.6958, 0.1884, 0.8373], ["O", 0.5819, 0.6179, 0.6688], ["O", 0.7594, 0.2153, 0.7852], ["O", 0.0231, 0.6675, 0.6154], ["O", 0.1694, 0.9434, 0.6665], ["O", 0.9642, 0.231, 0.7215], ["O", 0.0894, 0.5089, 0.7141], ["O", 0.442, 0.7238, 0.8039], ["Si", 0.6536, 0.6754, 0.9502], ["O", 0.4885, 0.7267, 0.8736], ["O", 0.4969, 0.9685, 0.6275], ["O", 0.9266, 0.5743, 0.7413], ["O", 0.1012, 0.3565, 0.6746], ["O", 0.9701, 0.8911, 0.8211], ["O", 0.4375, 0.9475, 0.9632], ["Si", 0.0904, 0.366, 0.7092], ["O", 0.8262, 0.6133, 0.836], ["Si", 0.9134, 0.0856, 0.9427], ["Si", 0.6211, 0.1685, 0.8685], ["O", 0.5549, 0.8439, 0.6679], ["O", 0.8561, 0.6795, 0.7857], ["O", 0.6475, 0.8058, 0.7661], ["La", 0.9865, 0.8742, 0.9165], ["O", 0.0619, 0.4274, 0.9151], ["Si", 0.4444, 0.8431, 0.8835], ["O", 0.6921, 0.7407, 0.8153], ["O", 0.6745, 0.9716, 0.8074], ["O", 0.2918, 0.5805, 0.7605], ["Si", 0.6479, 0.7848, 0.6819], ["Si", 0.613, 0.6886, 0.8833], ["O", 0.1869, 0.3483, 0.6264], ["Si", 0.059, 0.2532, 0.6475], ["Si", 0.1531, 0.3593, 0.9279], ["Si", 0.8393, 0.738, 0.8162], ["O", 0.6474, 0.8023, 0.9645], ["O", 0.8203, 0.9715, 0.9195], ["Si", 0.0832, 0.6787, 0.9454], ["O", 0.2322, 0.7303, 0.9311], ["La", 0.9268, 0.7291, 0.6633], ["O", 0.283, 0.336, 0.7741], ["O", 0.7707, 0.5044, 0.8852], ["Si", 0.4371, 0.8256, 0.6454], ["Si", 0.6245, 0.6935, 0.7415], ["O", 0.3761, 0.2305, 0.9615], ["Si", 0.3007, 0.6896, 0.7852], ["Si", 0.6482, 0.1087, 0.8072], ["Si", 0.1833, 0.292, 0.8035], ["Si", 0.3882, 0.8076, 0.9449], ["Si", 0.998, 0.5832, 0.711], ["O", 0.281, 0.414, 0.9063], ["O", 0.1117, 0.7474, 0.7006], ["O", 0.4875, 0.4823, 0.6246], ["O", 0.5328, 0.5087, 0.9619], ["O", 0.2827, 0.7829, 0.8725], ["O", 0.5499, 0.3721, 0.9166], ["O", 0.4938, 0.5369, 0.7454], ["O", 0.8096, 0.8473, 0.6762], ["O", 0.0322, 0.2605, 0.7905], ["O", 0.1755, 0.1552, 0.8184], ["La", 0.9666, 0.4034, 0.8152], ["O", 0.8856, 0.5366, 0.6863], ["O", 0.3112, 0.1561, 0.6298], ["O", 0.367, 0.9922, 0.7026], ["O", 0.2092, 0.9471, 0.9018], ["O", 0.1134, 0.1484, 0.6614], ["O", 0.5527, 0.5251, 0.8716], ["O", 0.0142, 0.0319, 0.7667], ["O", 0.9669, 0.6427, 0.9218], ["O", 0.5996, 0.7643, 0.7142], ["O", 0.4863, 0.0573, 0.8012], ["O", 0.7613, 0.8055, 0.8725], ["Si", 0.8951, 0.6936, 0.7533], ["O", 0.1584, 0.6265, 0.8016], ["Si", 0.2459, 0.8718, 0.685], ["O", 0.4339, 0.258, 0.701], ["Si", 0.3759, 0.1216, 0.7212], ["O", 0.2189, 0.0839, 0.73], ["O", 0.4811, 0.8588, 0.9162], ["O", 0.1019, 0.8108, 0.9639], ["O", 0.0149, 0.5336, 0.9638], ["O", 0.6252, 0.6676, 0.9171], ["Si", 0.3261, 0.4606, 0.752], ["La", 0.8463, 0.3901, 0.9257], ["La", 0.3669, 0.3726, 0.674], ["O", 0.6496, 0.7771, 0.6235], ["O", 0.0199, 0.7569, 0.8722], ["O", 0.0385, 0.9523, 0.6235], ["O", 0.0475, 0.037, 0.8677], ["O", 0.0347, 0.8334, 0.7447], ["O", 0.5263, 0.9972, 0.8688], ["O", 0.9955, 0.2814, 0.8518], ["Si", 0.1627, 0.0522, 0.6444], ["O", 0.456, 0.1105, 0.749], ["O", 0.377, 0.6806, 0.9636], ["Si", 0.6077, 0.8047, 0.7998], ["O", 0.551, 0.269, 0.8681], ["Si", 0.1922, 0.8676, 0.8732], ["Si", 0.5193, 0.3558, 0.9499], ["Si", 0.5976, 0.4174, 0.8843], ["O", 0.7627, 0.6831, 0.7359], ["O", 0.6556, 0.3504, 0.9623], ["O", 0.3026, 0.802, 0.6636], ["O", 0.7579, 0.6165, 0.6272]]}, "definitions": "The barrier for holes is the channel's valence edge less the insulator's, and that for electrons is the insulator's conduction edge less the channel's. By our own rule, the glass's valence edge passes over one filled level for every 20 anions, which in oxides usually puts it 0.2 to 0.7 eV under the highest, and with nitrogen can put it further. Its conduction edge passes over up to as many empty levels that are spread over fewer than ten atoms.", "run_times": ["r²SCAN and HSE06 on the channel's crystal (4 atoms): 11 s on 16 vCPUs (Intel Xeon).", "melt, quench and vibrations of the glass with PET-MAD, 6 runs (116 atoms): 2,178 to 2,872 s each on 4 vCPUs (AMD EPYC).", "r²SCAN relaxation of the glass in the DFT code, 6 runs (116 atoms): 149 to 492 s each on 16 vCPUs (AMD EPYC).", "levels of the glass in the DFT code, once with HSE06 and twice with dielectric-dependent PBE0, 6 runs (116 atoms): 288 to 485 s each on 16 vCPUs (AMD EPYC, Intel Xeon).", "melt and quench of the insulator on the channel with PET-MAD, 10 runs (293 atoms): 665 to 2,904 s each on 16 vCPUs (AMD EPYC, Intel Xeon).", "r²SCAN relaxation of the stack in the DFT code, 10 runs (383 atoms): 423 to 1,124 s each on 16 vCPUs (Intel Xeon)."]}